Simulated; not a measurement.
{"formula": "MgZnSe2", "space_group": "P-4m2", "property": "a dopant's or impurity's charge states, levels and formation energy", "of": {"defect": "Pb on Mg's site"}, "series": ["Guests on Mg's site in MgZnSe2 (P-4m2)", "Pb on Mg's site in different crystals"], "results": {"r²SCAN+rVV10": {"method": {"name": "r²SCAN+rVV10 supercell at one k-point, searched from several starting structures in PBEsol, corrected for its size, and set against HSE06's band edges, with the energies of the states that are stable or nearly so from a larger supercell of 96 atoms", "program": "VASP 6.6.1 for the supercells and the alignment of the band edges, and our DFT code for the host's permittivities, gap in HSE06 and competing phases, with our own scripts for the search, the relaxations and the size correction", "known_error": "As it's run here, against 16 measured levels of s and p elements on a site (12 in Si or Ge), this method was 0.09 eV off on average, or 7% of the gap (34% at worst), where guessing mid-gap is 31% off. That passed our mark. It gave no value for 2 more. The tests of the method as it's run here weren't blind: the calculation, and our rules for which values count, were refined after results on those cases had been seen, though nothing was fitted to them. Formation energies were checked only for 8 interstitial 3d metals in Si, and were 0.43 eV (16%) from measured ones on average, and mostly too low.", "formation_energies": "They are VASP's, all shifted by under 0.01 eV, which is our DFT code's difference from it on single points at a charge of 0, each with its own elements. That is because VASP's PAW files here are lighter."}, "values": {"host_band_gap_in_HSE06_eV": 2.94, "stable_charges": [2, 1, 0], "further_charges_may_be_stable": true, "transition_levels": [{"charges": "+2/+1", "above_valence_band_eV": 0.6, "below_conduction_band_eV": 2.34}, {"charges": "+1/0", "above_valence_band_eV": 1.21, "below_conduction_band_eV": 1.73}], "formation_energy_with_fermi_level_at_valence_band_top_eV": {"+2": -0.6, "+1": 0.0, "0": 1.21}, "formation_energy_with_fermi_level_in_mid_gap_eV": 1.21, "growth_for_these_energies": {"favours_the_defect": "most", "chemical_potentials_from_elements_at_0_K_eV": {"Pb": 0.0, "Mg": -1.61}, "in_equilibrium_with": ["the phases into which the crystal would decompose, in its place", "solid PbSe from the Materials Project", "solid MgSe from the Materials Project"]}, "unpaired_electrons": {"+2": 0, "+1": 1, "0": 0}}, "bader_charges": {"method": "Bader's partition of r²SCAN+rVV10's density in our DFT code, on VASP's structures and spins, in units of e. They are usually much smaller than formal charges.", "by_the_cell's_charge": {"+2": {"guest": 1.02, "atom_that_it_replaces": 1.65, "nearest_neighbours": [{"element": "Se", "count": 4, "mean_charge": -0.82, "in_the_perfect_crystal": -1.25}]}, "+1": {"guest": 0.94, "atom_that_it_replaces": 1.65, "nearest_neighbours": [{"element": "Se", "count": 4, "mean_charge": -0.94, "in_the_perfect_crystal": -1.25}]}, "0": {"guest": 0.89, "atom_that_it_replaces": 1.65, "nearest_neighbours": [{"element": "Se", "count": 4, "mean_charge": -1.06, "in_the_perfect_crystal": -1.25}]}}}, "second_code": {"method": "Our DFT code repeated the stable states in r²SCAN+rVV10 as single points on VASP's structures and spins, with its own PAW files and its own energies of the elements. It then searched each for a lower electronic state, with the spin free and the atoms held. The structures, the band edges, any change in a larger supercell and any hydrogen-like estimate are taken from the first calculation, so those aren't checked.", "levels_above_valence_band": {"(+2/+1)": {"VASP_eV": 0.6, "dft_eV": 0.62, "difference_as_percent_of_the_gap": 0.6}, "(+1/0)": {"VASP_eV": 1.21, "dft_eV": 1.23, "difference_as_percent_of_the_gap": 0.5}}, "formation_energy_from_the_elements_in_mid_gap": {"VASP_eV": 2.82, "dft_eV": 2.82, "difference_as_percent": -0.1}, "search_by_charge": {"+2": "It found no state more than 0.05 eV lower.", "+1": "It found no state more than 0.05 eV lower.", "0": "It found no state more than 0.05 eV lower."}}, "g0w0": {"method": "Our DFT code ran G₀W₀ from r²SCAN, without spin–orbit coupling, on the host's own cell, with a k-mesh of 4×4×3, and on the defect's closed shells, with the supercell's 48 sites and one k-point. A closed shell's quasiparticle gives the level with the atoms held, and our own code corrects that for the cell's size, taking its charge as a point. VASP's energy of the relaxation that follows is added where an electron leaves, and subtracted where one arrives. A level that takes several electrons at once is the mean of its steps. These levels weren't converged in the cell's size or checked against measurements, and a d or f level can depend strongly on the functional from which G₀W₀ starts.", "host's_gap_eV": 3.52, "levels": {"(+2/+1)": {"r²SCAN+rVV10's_level_as_percent_of_HSE06's_gap": 20, "G₀W₀'s_level_above_its_valence_band_eV": 0.86, "as_percent_of_its_gap": 24, "steps": [{"from_charge": 2, "to_charge": 1, "G₀W₀'s_level_with_the_atoms_held_eV": 1.2, "r²SCAN+rVV10's_relaxation_energy_eV": 0.4, "change_in_a_larger_supercell_eV": 0.06}]}, "(+1/0)": {"r²SCAN+rVV10's_level_as_percent_of_HSE06's_gap": 41, "G₀W₀'s_level_above_its_valence_band_eV": 1.47, "as_percent_of_its_gap": 42, "steps": [{"from_charge": 0, "to_charge": 1, "G₀W₀'s_level_with_the_atoms_held_eV": 1.08, "r²SCAN+rVV10's_relaxation_energy_eV": 0.35, "change_in_a_larger_supercell_eV": 0.04}]}}}}, "HSE06": {"method": {"name": "HSE06 supercell at one k-point, with the atoms relaxed from where r²SCAN+rVV10 left them after a search in PBEsol, and corrected for its size, with r²SCAN+rVV10's changes of energy in a larger supercell of 96 atoms", "program": "Our DFT code, after the semilocal runs in VASP 6.6.1, with our own scripts for the search, the relaxations and the size correction", "known_error": "As it's run here, against 18 measured levels of s and p elements on a site (13 in Si or Ge), this method was 0.08 eV off on average, or 9% of the gap (36% at worst), and mostly too high, where guessing mid-gap is 32% off. That passed our mark. The tests of the method as it's run here weren't blind: the calculation, and our rules for which values count, were refined after results on those cases had been seen, though nothing was fitted to them."}, "values": {"host_band_gap_eV": 2.94, "stable_charges": [2, 1, 0], "further_charges_may_be_stable": true, "transition_levels": [{"charges": "+2/+1", "above_valence_band_eV": 0.71, "below_conduction_band_eV": 2.23}, {"charges": "+1/0", "above_valence_band_eV": 1.22, "below_conduction_band_eV": 1.72}]}}, "DD-RSH-CAM": {"method": {"name": "DD-RSH-CAM supercell at one k-point, with the atoms relaxed from where r²SCAN+rVV10 left them after a search in PBEsol, and corrected for its size, with r²SCAN+rVV10's changes of energy in a larger supercell of 96 atoms", "program": "Our DFT code, after the semilocal runs in VASP 6.6.1, with our own scripts for the search, the relaxations and the size correction", "known_error": "As it's run here, against 16 measured levels of s and p elements on a site (13 in Si or Ge), this method was 0.10 eV off on average, or 10% of the gap (42% at worst), and mostly too high, where guessing mid-gap is 31% off. That passed our mark. It gave no value for 2 more. The tests of the method as it's run here weren't blind: the calculation, and our rules for which values count, were refined after results on those cases had been seen, though nothing was fitted to them."}, "values": {"host_band_gap_eV": 3.75, "stable_charges": [2, 1, 0], "further_charges_may_be_stable": true, "transition_levels": [{"charges": "+2/+1", "above_valence_band_eV": 1.16, "below_conduction_band_eV": 2.59}, {"charges": "+1/0", "above_valence_band_eV": 1.68, "below_conduction_band_eV": 2.07}], "capture_of_a_carrier": {"charge_before": 1, "captures": "electron", "zero_phonon_line_eV": 2.07, "relaxation_energy_eV": 0.44, "mean_phonon_energy_meV": 25, "huang_rhys_factor": 17.4, "classical_barrier_to_nonradiative_capture_eV": 1.51, "emission_peak_if_radiative_eV": 1.63, "emission_width_at_300_K_eV": 0.37}}}}, "formation_energy_from_the_elements_in_mid_gap": {"about": "The guest comes from its element at 0 K, and any atom that it replaces returns to its own, so no compound limits their chemical potentials. The Fermi level is in the middle of HSE06's gap, and each method has its own lowest charge there. The elements have r²SCAN's structures and magnetic orders in each method, but for weak moments and moves worth under 0.05 eV, and any change that r²SCAN found in a larger supercell is added in each. Unless it's noted otherwise, the r²SCAN and rev-vdW-DF2 values are VASP's, shifted by our DFT code's difference from it on single points in r²SCAN. The HSE06 value comes from the same code and supercells as its levels, with no dispersion forces. The rev-vdW-DF2 value comes from single points in VASP on r²SCAN's structures and spins, at each charge within 0.5 eV of the lowest in r²SCAN. HSE06's and rev-vdW-DF2's formation energies haven't been checked against measurements.", "r²SCAN+rVV10": {"program": "VASP, shifted towards our DFT code", "charge": 0, "energy_eV": 2.82}, "HSE06": {"program": "our DFT code", "charge": 0, "energy_eV": 2.91, "by_charge_with_fermi_level_at_valence_band_top_eV": {"+2": 0.97, "+1": 1.68, "0": 2.91}}, "rev-vdW-DF2": {"program": "VASP, shifted towards our DFT code", "charge": 0, "energy_eV": 2.77}, "agreement": {"on_the_sign": "they agree", "spread_eV": 0.14, "spread_as_percent_of_the_mean_size": 5}}, "explaining_quantities": {"about": "These are for the first supercell, and the charges that came out stable, except those whose energy is only an estimate. Each functional relaxes from the last one's structure, and stops once it's predicted to gain under 8 meV more (16 in r²SCAN, after its first step), so distances may be a few hundredths of an Å off its own minimum, or still the last one's. One k-point can split bonds that should be equal, by as much as 6% for a soft centre in a narrow gap, and so a splitting of that size doesn't show a real distortion. A guest's move off its site may be false too. Orbitals are Kohn–Sham ones at the supercell's one k-point, which misses the band edges, and count from that functional's own valence-band top with no correction for the cell's charge, so they aren't transition levels. The nearest atoms needn't all be bonded.", "host_band_edges_on_r²SCAN+rVV10's_structure_with_the_mean_potentials_aligned": {"r²SCAN+rVV10": {"valence_band_top_eV": 0.0, "conduction_band_bottom_eV": 2.42}, "HSE06": {"valence_band_top_eV": -0.35, "conduction_band_bottom_eV": 2.6}}, "host_static_permittivity_in_r²SCAN_principal_values": [7.8, 8.1, 8.1], "r²SCAN+rVV10": {"moments_and_shares": "within VASP's atomic spheres", "nearest_atoms_of_the_replaced_atom_Å": {"Se": [2.55, 2.55, 2.55, 2.55]}, "by_charge": {"+2": {"no_atom_moved_in_this_functional": true, "nearest_atoms_Å": {"Se": [2.66, 2.66, 2.66, 2.66]}, "guest_off_its_site_Å": 0.02, "largest_move_of_a_host_atom_Å": 0.13, "the_cell's_moment_μB": 0, "highest_filled_orbital": {"eV": -0.33, "percent_on_the_guest": 0}, "lowest_empty_orbital": {"eV": 0.88, "percent_on_the_guest": 23}}, "+1": {"no_atom_moved_in_this_functional": true, "nearest_atoms_Å": {"Se": [2.76, 2.76, 2.76, 2.77]}, "guest_off_its_site_Å": 0.02, "largest_move_of_a_host_atom_Å": 0.23, "the_cell's_moment_μB": 1, "moment_on_the_guest_μB": 0.11, "highest_filled_orbital": {"eV": 0.68, "percent_on_the_guest": 21}, "lowest_empty_orbital": {"eV": 1.12, "percent_on_the_guest": 22}}, "0": {"nearest_atoms_Å": {"Se": [2.88, 2.88, 2.88, 2.9]}, "guest_off_its_site_Å": 0.03, "largest_move_of_a_host_atom_Å": 0.37, "the_cell's_moment_μB": 0, "highest_filled_orbital": {"eV": 0.94, "percent_on_the_guest": 18}, "lowest_empty_orbital": {"eV": 3.4, "percent_on_the_guest": 0}}}}, "HSE06": {"moments_and_shares": "Hirshfeld's and Voronoi's, in our DFT code", "nearest_atoms_of_the_replaced_atom_Å": {"Se": [2.54, 2.54, 2.54, 2.54]}, "by_charge": {"+2": {"nearest_atoms_Å": {"Se": [2.63, 2.63, 2.64, 2.64]}, "guest_off_its_site_Å": 0.01, "largest_move_of_a_host_atom_Å": 0.13, "the_cell's_moment_μB": 0, "highest_filled_orbital": {"eV": -0.36, "percent_on_the_guest": 0}, "lowest_empty_orbital": {"eV": 1.61, "percent_on_the_guest": 19}}, "+1": {"no_atom_moved_in_this_functional": true, "nearest_atoms_Å": {"Se": [2.76, 2.76, 2.76, 2.76]}, "guest_off_its_site_Å": 0.02, "largest_move_of_a_host_atom_Å": 0.23, "the_cell's_moment_μB": 1, "moment_on_the_guest_μB": 0.12, "highest_filled_orbital": {"eV": 0.83, "percent_on_the_guest": 16}, "lowest_empty_orbital": {"eV": 1.65, "percent_on_the_guest": 17}}, "0": {"nearest_atoms_Å": {"Se": [2.85, 2.86, 2.86, 2.87]}, "guest_off_its_site_Å": 0.02, "largest_move_of_a_host_atom_Å": 0.35, "the_cell's_moment_μB": 0, "highest_filled_orbital": {"eV": 1.1, "percent_on_the_guest": 14}, "lowest_empty_orbital": {"eV": 3.98, "percent_on_the_guest": 1}}}}, "DD-RSH-CAM": {"moments_and_shares": "Hirshfeld's and Voronoi's, in our DFT code", "nearest_atoms_of_the_replaced_atom_Å": {"Se": [2.54, 2.54, 2.54, 2.54]}, "by_charge": {"+2": {"nearest_atoms_Å": {"Se": [2.62, 2.62, 2.63, 2.62]}, "guest_off_its_site_Å": 0.01, "largest_move_of_a_host_atom_Å": 0.13, "the_cell's_moment_μB": 0, "highest_filled_orbital": {"eV": -0.37, "percent_on_the_guest": 0}, "lowest_empty_orbital": {"eV": 2.37, "percent_on_the_guest": 20}}, "+1": {"nearest_atoms_Å": {"Se": [2.74, 2.74, 2.74, 2.74]}, "guest_off_its_site_Å": 0.01, "largest_move_of_a_host_atom_Å": 0.22, "the_cell's_moment_μB": 1, "moment_on_the_guest_μB": 0.13, "highest_filled_orbital": {"eV": 1.04, "percent_on_the_guest": 18}, "lowest_empty_orbital": {"eV": 2.46, "percent_on_the_guest": 18}}, "0": {"nearest_atoms_Å": {"Se": [2.85, 2.85, 2.86, 2.87]}, "guest_off_its_site_Å": 0.02, "largest_move_of_a_host_atom_Å": 0.35, "the_cell's_moment_μB": 0, "highest_filled_orbital": {"eV": 1.27, "percent_on_the_guest": 15}, "lowest_empty_orbital": {"eV": 4.8, "percent_on_the_guest": 1}}}}}, "structure": {"host": {"relaxed_in": "r²SCAN+rVV10", "relaxed_by": "our DFT code", "cell": {"a": 4.081, "c": 5.816}, "sites": [["Mg", "1a", 0, 0, 0], ["Zn", "1c", 0.5, 0.5, 0.5], ["Se", "2g", 0, 0.5, 0.2628]], "starting_structure": "an ordered model of a disordered alloy, made by putting other elements into a structure from the Materials Project or the Crystallography Open Database and relaxing it with the learned potential PET-OMat"}, "defect_in_r²SCAN+rVV10": {"supercell_vectors_Å": [[-4.081, -8.161, -5.816], [4.081, -8.161, 5.816], [-8.161, 4.081, 5.816]], "the_16_nearest_atoms_from_the_guest_by_charge_Å": {"+2": [["Se", 0.01, -2.12, 1.6], ["Se", 2.15, 0.01, -1.58], ["Se", -2.14, 0.01, -1.58], ["Se", 0.01, 2.13, 1.61], ["Zn", 2.02, -2.13, -2.93], ["Mg", 0.0, -4.15, -0.04], ["Mg", -4.16, 0.01, 0.08], ["Mg", 0.0, 4.16, -0.04], ["Zn", -2.03, -2.12, -2.96], ["Mg", 4.17, 0.0, 0.08], ["Zn", -2.02, 2.14, -2.96], ["Zn", 2.15, -2.01, 2.96], ["Zn", -2.12, 2.02, 2.97], ["Zn", 2.04, 2.15, -2.94], ["Zn", 2.15, 2.01, 2.97], ["Zn", -2.14, -2.03, 2.96]], "+1": [["Se", 0.01, -2.2, 1.67], ["Se", 0.01, 2.2, 1.67], ["Se", 2.22, 0.01, -1.64], ["Se", -2.22, 0.0, -1.65], ["Mg", 0.01, -4.12, -0.02], ["Mg", 0.0, 4.13, -0.01], ["Mg", 4.14, 0.01, 0.07], ["Mg", -4.15, -0.01, 0.04], ["Zn", 2.05, -2.1, -2.94], ["Zn", -2.05, -2.09, -2.96], ["Zn", -2.05, 2.11, -2.96], ["Zn", 2.06, 2.11, -2.95], ["Zn", -2.1, 2.05, 2.98], ["Zn", 2.11, -2.04, 2.98], ["Zn", -2.11, -2.05, 2.98], ["Zn", 2.11, 2.05, 2.98]], "0": [["Se", 0.01, 2.28, 1.76], ["Se", -2.31, -0.01, -1.71], ["Se", -0.02, -2.27, 1.78], ["Se", 2.32, 0.01, -1.73], ["Mg", 0.01, -4.09, 0.03], ["Mg", 0.0, 4.09, 0.01], ["Mg", 4.12, 0.02, 0.05], ["Mg", -4.16, -0.04, 0.0], ["Zn", 2.08, -2.08, -2.97], ["Zn", -2.09, -2.08, -2.96], ["Zn", -2.11, 2.07, -2.96], ["Zn", 2.07, 2.08, -2.99], ["Zn", 2.07, -2.07, 3.01], ["Zn", -2.08, 2.09, 3.0], ["Zn", 2.09, 2.1, 3.01], ["Zn", -2.11, -2.07, 3.03]]}}}, "notes": {"on all the methods": ["Charges from +2 to 0 were calculated, in a supercell of 48 atoms whose images lie 10.8 Å apart. There, at one mean-value k-point, away from Γ, VASP relaxed 28 defect structures with PBEsol, and then, with r²SCAN+rVV10, the best at each charge that the defect held. A relaxation stops, often at its first step in the second functional, once it is predicted to gain under 4 meV more in the first or 8 meV in the second (16 after its first step), and that gain is counted. One that runs out of steps may have up to 50 meV left. The size correction (after Kumagai and Oba) uses a static permittivity of 7.8 to 8.1 by axis. Of the structures in PBEsol, 20 began from random distortions, at charges of +2, +1 and 0. Where PBEsol left other forms near the best there, the lowest few were relaxed in r²SCAN+rVV10 too. That stage found no clearly lower state that is counted.", "Spin–orbit coupling is left out, and could move a level in the 6p shell of Pb by half an eV or more, though hardly one in its 6s shell. No run was made at a negative charge, since the search stops where PBEsol shows no level of the defect's own for more electrons, so such a state isn't ruled out.", "Only the nearest neighbours are listed, so longer bonds may be left out.", "Every value leaves out spin–orbit coupling, which in r²SCAN+rVV10 narrows the host's gap by 0.12 eV (5%).", "The host was relaxed with its symmetry kept. On a coarser k-mesh that both codes took, VASP's gap with the supercell's PAW files differs from our DFT code's in HSE06 by −0.015 eV (−0.5%), and in DD-RSH-CAM by −0.023 eV (−0.6%).", "DD-RSH-CAM's share of exact exchange comes from the electronic permittivity in r²SCAN, and wasn't made self-consistent. Fitted to the screening in the random-phase approximation on r²SCAN's bands, its inverse range is 1.19 Å⁻¹.", "The search can still miss a lower structure. In 91 settled defects of a random sample, twelve further random starting structures at each charge that they held lowered the least energy at some Fermi level by over 0.1 eV in 11, in r²SCAN's first supercell. The median of those falls was 0.4 eV (17% of the gap), and the largest 1.9 eV. Counting unstable charges too, 27 of 424 states fell by over 0.1 eV. This record's values include no such further random structures.", "To scale any error here, 0.1 eV is 3.4% of this crystal's gap in HSE06. The tests and other runs of ours that the methods' notes cite mostly used earlier builds of the programs."], "on r²SCAN+rVV10": ["Aligned by the mean electrostatic potential, HSE06's valence-band top lies 0.35 eV below r²SCAN+rVV10's, and its conduction-band bottom 0.18 eV above r²SCAN+rVV10's, whose gap is 2.42 eV with the supercell's settings. Unless it is said below, a deep level stays put while those edges move, so its depth changes by that edge's shift.", "With r²SCAN+rVV10, VASP also relaxed the states that are stable or nearly so in a larger supercell, of 96 atoms whose images lie 14.2 Å apart, and corrected them likewise. That changed their energies by −0.10 eV at +2, −0.04 eV at +1 and 0.00 eV at 0. The results include those changes, while the structures and the relaxation that follows a capture are the first cell's. Any other charge takes the change of the nearest one that was repeated. Counting from the valence-band top, the first cell alone gave (+2/+1) at 0.54 eV; (+1/0) at 1.18 eV.", "At a charge of +2, it has 4 Se at 2.66 Å, where Mg had 4 Se at 2.55 Å. At a charge of +1, with one unpaired electron and 89% of the atoms' spin on four Se and one Pb, it has 4 Se at 2.76 Å, where Mg had 4 Se at 2.55 Å. At a charge of 0, it has 4 Se at 2.88 Å, where Mg had 4 Se at 2.55 Å.", "These energies put the crystal 29 meV per atom above its competing phases of other formulas, which is within the functional's error, so it is taken as level with them, which narrows the chemical potentials' range or fixes them.", "Of that relaxation, 0.12 eV is the correction for the cell's size, mostly for the ions' polarisation beyond it. The motion and its forces are only those within the cell. By the forces that set off that motion, the phonons' mean energy is 24 meV, and so the Huang–Rhys factor is 15. That makes the band 0.22 eV wide at half its height in the cold, and 0.34 eV at 300 K. The two states' parabolas cross 1.3 eV up, which is the classical barrier to capture without light. Any error in HSE06's gap passes into these energies. Stiff modes rule the phonons' mean energy, so the Huang–Rhys factor is a lower bound. In our tests of an earlier version of this method in GaN, emission peaks were 0.15 to 0.9 eV too low, or 4 to 26% of its gap.", "With the Fermi level less than 0.30 eV above the valence-band top its energy is below zero, so it would form until it had pushed the Fermi level back.", "HSE06 often makes so wide a gap too narrow, by a few tenths of an eV or, in the widest, by over 2 eV, so levels may lie further from one edge or both than is given, and one just inside the true gap may be missed. The edges' error also passes into the formation energies of charged states, and of those with a shallow or localised carrier.", "The chemical potentials rest on energies at 0 K in r²SCAN+rVV10, by our DFT code, of the elements, the host and any competing phases, each relaxed within its symmetry and searched for lower magnetic states in small cells. Those phases were picked from lists of known and predicted crystals by earlier calculations and learned potentials' estimates, so one may have been missed. Unmeasured cells that seem to be only the host with a little of the guest weren't counted.", "The formation energy depends only on the difference between the two chemical potentials, and other pairs may give the same."], "on HSE06": ["Our DFT code then relaxed the perfect cell and three of the defect's structures in HSE06, on the same lattice but without dispersion forces. The perfect cell's atoms moved by up to 0.01 Å, which gained 0.00 eV, and the defect's structures were given the same moves beforehand. The valence-band top and the gap of 2.94 eV are HSE06's by our DFT code for the crystal's own cell, whose atoms were relaxed likewise, but on a k-mesh and with its symmetry kept. That hardly changed the gap.", "At each structure's end our DFT code searched for a lower electronic state, with the net spin free. The atoms were held in that search, so it can miss a state that is lower only once they have moved. For the states that count it found none more than 0.03 eV lower.", "With r²SCAN+rVV10, VASP also relaxed the states that are stable or nearly so in a larger supercell, of 96 atoms whose images lie 14.2 Å apart, and corrected them likewise. That changed their energies by −0.10 eV at +2, −0.04 eV at +1 and 0.00 eV at 0. HSE06 wasn't run in that cell, and its energies at those charges are given the same changes. Any other charge takes the change of the nearest one that was repeated.", "No negative state was found to be stable in the gap.", "Counting from the valence-band top, the study from r²SCAN+rVV10's energies, in the same gap, has (+2/+1) at 0.60 eV; (+1/0) at 1.21 eV.", "At a charge of +2, it has 4 Se at 2.64 Å, where Mg had 4 Se at 2.55 Å. At a charge of +1, with one unpaired electron and 82% of the atoms' spin on four Se and one Pb, it has 4 Se at 2.76 Å, where Mg had 4 Se at 2.55 Å. At a charge of 0, it has 4 Se at 2.86 Å, where Mg had 4 Se at 2.55 Å.", "The defect's own relaxation in HSE06 gained 0.02 eV at +2, 0.00 eV at +1 and 0.01 eV at 0.", "Of that relaxation, 0.12 eV is the correction for the cell's size, mostly for the ions' polarisation beyond it. The motion and its forces are only those within the cell. By the forces that set off that motion, the phonons' mean energy is 25 meV, and so the Huang–Rhys factor is 14. That makes the band 0.22 eV wide at half its height in the cold, and 0.33 eV at 300 K. The two states' parabolas cross 1.3 eV up, which is the classical barrier to capture without light. Any error in HSE06's gap passes into these energies. Stiff modes rule the phonons' mean energy, so the Huang–Rhys factor is a lower bound. This hybrid's light, as it's calculated here, wasn't checked against measurement.", "HSE06 often makes so wide a gap too narrow, by a few tenths of an eV or, in the widest, by over 2 eV, so levels may lie further from one edge or both than is given, and one just inside the true gap may be missed."], "on DD-RSH-CAM": ["Our DFT code then relaxed the perfect cell and three of the defect's structures in DD-RSH-CAM, on the same lattice but without dispersion forces. The perfect cell's atoms moved by up to 0.02 Å, which gained 0.04 eV, and the defect's structures were given the same moves beforehand. The valence-band top and the gap of 3.75 eV are DD-RSH-CAM's by our DFT code for the crystal's own cell, whose atoms were relaxed likewise, but on a k-mesh and with its symmetry kept. That widened the gap by 0.01 eV. DD-RSH-CAM's share of exact exchange falls from 100% at short range to 19% at long range, which is the inverse of the crystal's electronic permittivity, and is half way between at 0.4 Å.", "At each structure's end our DFT code searched for a lower electronic state, with the net spin free. The atoms were held in that search, so it can miss a state that is lower only once they have moved. For the states that count it found none more than 0.03 eV lower.", "With r²SCAN+rVV10, VASP also relaxed the states that are stable or nearly so in a larger supercell, of 96 atoms whose images lie 14.2 Å apart, and corrected them likewise. That changed their energies by −0.10 eV at +2, −0.04 eV at +1 and 0.00 eV at 0. DD-RSH-CAM wasn't run in that cell, and its energies at those charges are given the same changes. Any other charge takes the change of the nearest one that was repeated.", "As the Fermi level rises through the gap, the defect's charge goes from +2 to +1, then 0. (+2/+1) lies 1.16 eV above the valence-band top and 2.59 eV below the conduction-band bottom. (+1/0) lies 1.68 eV above the valence-band top and 2.07 eV below the conduction-band bottom. No negative state was found to be stable in the gap.", "Counting from the valence-band top, the study from r²SCAN+rVV10's energies, in HSE06's gap of 2.9 eV, has (+2/+1) at 0.60 eV; (+1/0) at 1.21 eV.", "At a charge of +2, it has 4 Se at 2.62 Å, where Mg had 4 Se at 2.54 Å. At a charge of +1, with one unpaired electron and 84% of the atoms' spin on four Se and one Pb, it has 4 Se at 2.74 Å, where Mg had 4 Se at 2.54 Å. At a charge of 0, it has 4 Se at 2.86 Å, where Mg had 4 Se at 2.54 Å.", "The defect's own relaxation in DD-RSH-CAM gained 0.03 eV at +2, 0.00 eV at +1 and 0.01 eV at 0.", "At a charge of +1 the defect can capture an electron from the conduction-band bottom, which frees 2.07 eV. The atoms then move, by 2.8 amu^½ Å in mass-weighted distance, and give 0.44 eV to phonons, so the emission peaks at 1.63 eV. Of that relaxation, 0.12 eV is the correction for the cell's size, mostly for the ions' polarisation beyond it. The motion and its forces are only those within the cell. By the forces that set off that motion, the phonons' mean energy is 25 meV, and so the Huang–Rhys factor is 17. That makes the band 0.25 eV wide at half its height in the cold, and 0.37 eV at 300 K. The two states' parabolas cross 1.5 eV up, which is the classical barrier to capture without light. Any error in DD-RSH-CAM's gap passes into these energies. Stiff modes rule the phonons' mean energy, so the Huang–Rhys factor is a lower bound. This hybrid's light, as it's calculated here, wasn't checked against measurement."]}, "run_times": ["HSE06 single point, with a search for lower states, in our DFT code, 2 runs (48 atoms): 72 to 129 s each on 8 vCPUs (AMD EPYC, Intel Xeon).", "HSE06 relaxation, with a search for lower states, in our DFT code, 4 runs (48 atoms): 86 to 447 s each on 8 vCPUs (AMD EPYC).", "HSE06 band edges of the host in our DFT code (4 atoms): 5 s on 16 vCPUs (AMD EPYC).", "HSE06 relaxation of the host's own cell in our DFT code (4 atoms): 27 s on 8 vCPUs (Intel Xeon).", "HSE06 band edges of the host in our DFT code (4 atoms): 19 s on 8 vCPUs (Intel Xeon).", "DD-RSH-CAM single point, with a search for lower states, in our DFT code, 2 runs (48 atoms): 86 to 221 s each on 8 vCPUs (AMD EPYC, Intel Xeon).", "DD-RSH-CAM relaxation, with a search for lower states, in our DFT code, 4 runs (48 atoms): 173 to 446 s each on 8 vCPUs (AMD EPYC).", "DD-RSH-CAM band edges of the host in our DFT code (4 atoms): 6 s on 16 vCPUs (AMD EPYC).", "DD-RSH-CAM relaxation of the host's own cell in our DFT code (4 atoms): 16 s on 8 vCPUs (Intel Xeon).", "DD-RSH-CAM band edges of the host in our DFT code (4 atoms): 14 s on 8 vCPUs (Intel Xeon).", "HSE06 single point of a reference in our DFT code, 2 runs (1 to 2 atoms): 15 to 17 s each on 8 vCPUs (AMD EPYC).", "r²SCAN+rVV10 single point, with a search for lower states, in our DFT code, 4 runs (48 atoms): 39 to 210 s each on 8 vCPUs (AMD EPYC, Intel Xeon).", "r²SCAN+rVV10 single point of a reference in our DFT code, 2 runs (1 to 2 atoms): 4 to 5 s each on 8 vCPUs (AMD EPYC, Intel Xeon).", "G₀W₀ of the host in our DFT code (4 atoms): 22 s on 16 vCPUs (Intel Xeon).", "G₀W₀ of a doped supercell in our DFT code, 2 runs (48 atoms): 199 to 215 s each on 16 vCPUs (Intel Xeon)."]}